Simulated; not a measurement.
{"formula": "Ag2CrO4", "space_group": "Pnma", "property": "band gap", "method": {"name": "HSE06, without phonons or spin–orbit coupling, but for the values that name the coupling", "program": "dft", "known_error": "We have no test on chromates, and in our tests on 35 oxides of other early transition metals with wide gaps, HSE06 lay 1.0 eV above the measured edge of absorption on average."}, "notes": ["The chromate ion also absorbs light below this gap, by an excitation within the ion, so the gap is no edge of absorption.", "HSE06's band edges were sought on its k-mesh, at points where the ground state's bands lie at or near their edges, and where its own levels pointed to a narrower gap. So a place that symmetry doesn't fix is usually taken from those bands, and is only rough.", "Coordinates of k are in the reciprocal axes of the conventional cell."], "structure": {"cell": {"a": 10.028, "b": 6.942, "c": 5.51}, "sites": [["Ag", "4a", 0, 0, 0], ["Ag", "4c", 0.1355, 0.25, 0.5086], ["Cr", "4c", 0.3176, 0.25, 0.0223], ["O", "4c", 0.1534, 0.25, 0.0782], ["O", "4c", 0.3496, 0.25, 0.729], ["O", "8d", 0.1152, 0.5566, 0.6482]], "relaxed_in": "r²SCAN", "starting_structure": "a measured one from the Crystallography Open Database"}, "values": {"band_gap_eV": 2.48, "gap_type": "indirect", "valence_top_at": "Γ", "conduction_bottom_at": "zone-boundary point k = (0, 0.5, 0.5)", "least_direct_gap_eV": 2.55, "least_direct_gap_at": "near k = (0, 0, 0.33)", "band_gap_with_spin_orbit_eV": 2.45}, "measured": ["The measured optical gap is 1.8 eV, at room temperature, by optical absorption, on a single crystal, taken here to be of the form with space group Pnma (Santamaría-Pérez et al., Journal of Physical Chemistry C, 2013).", "A measured optical gap includes the effect of vibrations, which usually narrow it, by as much as 1 eV in the widest gaps. The exciton's binding lowers it too, and only some calculations include that. It can lie above a calculated one where the gap is indirect or forbidden, or where it is read from a Tauc plot, which depends on the kind of transition that is assumed.", "Measured: band gap 1.82 eV (orthorhombic, powder, UV-vis diffuse reflectance).", "Measured: band gap 1.74 eV (orthorhombic, powder, UV-vis diffuse reflectance)."], "ground_state": {"method": "r²SCAN", "program": "dft", "energy_above_hull_meV_per_atom": 0, "band_gap_eV": 1.49, "magnetic_order": "none"}, "notes_on_the_results": {"notes": ["The gap with spin–orbit coupling is HSE06's, less the 0.03 eV that the coupling takes from the gap in r²SCAN on this structure."]}, "run_times": {"this_property": ["HSE06 single point with band energies (28 atoms, 54 k-points, bands at 7 k-points): 70 s on 16 vCPUs (AMD EPYC).", "r²SCAN+SOC single point with band energies (28 atoms, 24 k-points, with a search for the band edges over many further k-points): 27 s on 16 vCPUs (AMD EPYC).", "Together these used 26 vCPU-minutes.", "Of these, the runs added for a study of the band edges with spin–orbit coupling (methods run: r²SCAN+SOC) used 7.2 vCPU-minutes.", "A calculation may also rest on runs that weren't added for it."]}}